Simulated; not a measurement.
{"formula": "Ag3SnP7", "space_group": "P2_1/m", "property": "phonon spectrum", "method": {"name": "harmonic phonons by finite displacements in r²SCAN", "program": "The DFT code for the forces and phonopy 4.13 for the interpolation, with our own scripts for the force constants and sums", "known_error": "In our tests of r²SCAN on insulators without moments, the highest optical frequency at Γ, without any longitudinal shift, was typically 1.3% from the measured one (91 crystals) and the entropy at 298 K 1.2% (62), with nine in ten within about 6 and 4%, but one soft polar mode was 30% too low."}, "notes": ["The force constants are from frozen waves at 8 distinct wavevectors, on a superlattice that is at least 12 Å across.", "The LO–TO splitting is from Born charges and ε∞ found by perturbation theory with r²SCAN.", "The sums over the modes are given whether or not the crystal survives to each temperature, and leave out anharmonicity and thermal expansion.", "An instability between the calculated wavevectors could be missed, as could a weak one to a uniform strain.", "The Debye temperature is that of a Debye spectrum with the same mean frequency, and can lie far from the usual one, which rests on the sound waves.", "The dispersion's lines are in the reciprocal axes of the conventional cell, and run from Γ up to the wave that doubles the primitive cell. A point with * is interpolated, which is least sure for the lowest branches, and can make a real mode imaginary. At ζ = 0 the longitudinal modes have their shift for that direction.", "Wavevectors q are in the reciprocal axes of the conventional cell.", "The values leave out spin–orbit coupling."], "structure": {"cell": {"a": 6.387, "b": 11.139, "c": 6.539, "beta": 108.28}, "sites": [["Ag", "2e", 0.0745, 0.25, 0.3252], ["Ag", "4f", 0.3084, 0.6033, 0.684], ["Sn", "2e", 0.6922, 0.25, 0.9569], ["P", "2e", 0.2695, 0.25, 0.7257], ["P", "4f", 0.1664, 0.081, 0.8412], ["P", "4f", 0.1958, 0.5901, 0.2833], ["P", "4f", 0.2788, 0.0888, 0.195]], "relaxed_in": "r²SCAN", "starting_structure": "a measured one from the Crystallography Open Database"}, "values": {"has_imaginary_modes": false, "highest_frequency_cm-1": 473, "optical_frequencies_at_gamma_cm-1": [55, 59, 64, 64, 70, 74, 76, 76, 80, 87, 87, 88, 92, 94, 100, 102, 104, 108, 112, 133, 136, 142, 143, 144, 157, 159, 168, 169, 197, 200, 206, 216, 224, 225, 226, 270, 272, 279, 292, 300, 309, 310, 314, 323, 330, 334, 344, 385, 402, 402, 411, 437, 440, 442, 444, 447, 453, 453, 456, 460, 465, 465, 467], "frequencies_at_zone_boundary_cm-1": {"q = (0, 1/2, 0)": [34, 34, 44, 44, 57, 57, 66, 66, 76, 76, 82, 82, 84, 84, 93, 93, 97, 97, 104, 104, 108, 108, 135, 135, 142, 142, 146, 146, 163, 163, 186, 186, 209, 209, 217, 217, 228, 228, 272, 272, 284, 284, 304, 304, 312, 312, 325, 325, 341, 341, 389, 389, 409, 409, 440, 440, 443, 443, 449, 449, 455, 455, 463, 463, 466, 466], "q = (0, 0, 1/2)": [42, 46, 54, 61, 61, 66, 72, 77, 82, 85, 85, 88, 90, 91, 94, 94, 94, 99, 100, 110, 113, 119, 128, 131, 136, 148, 157, 160, 165, 174, 174, 202, 205, 207, 211, 224, 231, 231, 267, 273, 280, 288, 297, 302, 309, 311, 323, 324, 334, 336, 384, 392, 405, 408, 436, 437, 441, 443, 447, 452, 453, 454, 462, 468, 469, 473], "q = (1/2, 0, 0)": [47, 49, 57, 61, 62, 67, 70, 74, 78, 84, 86, 87, 90, 92, 92, 96, 99, 100, 100, 107, 116, 117, 126, 133, 138, 150, 154, 155, 170, 170, 176, 200, 203, 205, 214, 229, 230, 233, 269, 276, 283, 286, 289, 302, 312, 314, 320, 324, 326, 336, 388, 392, 404, 408, 436, 439, 440, 443, 448, 452, 454, 455, 465, 465, 471, 471], "q = (0, 1/2, 1/2)": [52, 52, 58, 58, 64, 64, 71, 71, 85, 85, 86, 86, 88, 88, 97, 97, 101, 101, 103, 103, 117, 117, 128, 128, 138, 138, 158, 158, 169, 169, 190, 190, 206, 206, 221, 221, 230, 230, 273, 273, 280, 280, 299, 299, 309, 309, 324, 324, 333, 333, 385, 385, 407, 407, 438, 438, 442, 442, 448, 448, 455, 455, 465, 465, 471, 471], "q = (1/2, 0, 1/2)": [54, 55, 60, 63, 64, 68, 70, 71, 78, 79, 82, 86, 87, 87, 92, 95, 95, 97, 98, 109, 115, 117, 117, 126, 137, 137, 147, 157, 162, 166, 170, 199, 210, 212, 213, 227, 235, 242, 264, 278, 287, 290, 291, 300, 312, 318, 324, 326, 329, 332, 389, 396, 416, 418, 438, 441, 443, 448, 448, 452, 454, 455, 461, 462, 468, 468], "q = (1/2, 1/2, 0)": [54, 54, 57, 57, 66, 66, 72, 72, 80, 80, 82, 82, 94, 94, 98, 98, 100, 100, 105, 105, 116, 116, 131, 131, 138, 138, 156, 156, 171, 171, 189, 189, 204, 204, 221, 221, 232, 232, 274, 274, 282, 282, 296, 296, 312, 312, 321, 321, 332, 332, 388, 388, 407, 407, 437, 437, 444, 444, 450, 450, 454, 454, 465, 465, 471, 471], "q = (1/2, 1/2, 1/2)": [55, 55, 60, 60, 65, 65, 73, 73, 80, 80, 83, 83, 87, 87, 94, 94, 98, 98, 105, 105, 117, 117, 121, 121, 139, 139, 144, 144, 163, 163, 193, 193, 207, 207, 220, 220, 240, 240, 274, 274, 284, 284, 295, 295, 314, 314, 325, 325, 330, 330, 390, 390, 418, 418, 442, 442, 444, 444, 450, 450, 455, 455, 460, 460, 468, 468]}, "dispersion_cm-1": {"(ζ, 0, 0)": {"ζ = 0": [0, 0, 0, 55, 59, 64, 64, 70, 74, 76, 76, 80, 87, 88, 88, 93, 94, 100, 102, 104, 108, 112, 133, 136, 142, 143, 144, 157, 159, 168, 173, 197, 200, 206, 216, 224, 226, 226, 270, 272, 279, 292, 300, 309, 311, 314, 323, 330, 334, 344, 385, 402, 402, 411, 437, 440, 442, 444, 447, 453, 453, 456, 460, 465, 466, 467], "ζ = 1/4*": [30, 33, 56, 61, 63, 64, 67, 70, 75, 76, 80, 83, 84, 90, 92, 97, 97, 101, 103, 106, 109, 115, 126, 134, 140, 148, 149, 156, 164, 168, 173, 200, 203, 204, 211, 226, 229, 231, 270, 274, 280, 289, 295, 306, 311, 314, 321, 327, 331, 341, 386, 397, 403, 410, 438, 438, 441, 444, 447, 452, 454, 455, 463, 465, 468, 469], "ζ = 1/2": [47, 49, 57, 61, 62, 67, 70, 74, 78, 84, 86, 87, 90, 92, 92, 96, 99, 100, 100, 107, 116, 117, 126, 133, 138, 150, 154, 155, 170, 170, 176, 200, 203, 205, 214, 229, 230, 233, 269, 276, 283, 286, 289, 302, 312, 314, 320, 324, 326, 336, 388, 392, 404, 408, 436, 439, 440, 443, 448, 452, 454, 455, 465, 465, 471, 471]}, "(0, ζ, 0)": {"ζ = 0": [0, 0, 0, 55, 59, 64, 64, 70, 74, 76, 76, 80, 87, 87, 89, 92, 94, 100, 103, 104, 108, 112, 135, 136, 142, 143, 144, 157, 159, 168, 169, 198, 200, 206, 216, 225, 225, 226, 270, 272, 279, 292, 300, 309, 310, 314, 323, 330, 334, 344, 385, 402, 402, 411, 437, 440, 442, 444, 447, 453, 453, 456, 460, 465, 465, 467], "ζ = 1/4*": [17, 24, 36, 48, 56, 62, 65, 70, 72, 78, 79, 82, 83, 87, 90, 91, 96, 98, 104, 105, 107, 110, 135, 135, 142, 143, 144, 151, 161, 166, 176, 194, 204, 207, 215, 223, 226, 227, 271, 272, 280, 289, 301, 307, 310, 313, 324, 328, 337, 343, 386, 395, 407, 411, 438, 440, 442, 445, 446, 452, 454, 456, 461, 464, 466, 466], "ζ = 1/2": [34, 34, 44, 44, 57, 57, 66, 66, 76, 76, 82, 82, 84, 84, 93, 93, 97, 97, 104, 104, 108, 108, 135, 135, 142, 142, 146, 146, 163, 163, 186, 186, 209, 209, 217, 217, 228, 228, 272, 272, 284, 284, 304, 304, 312, 312, 325, 325, 341, 341, 389, 389, 409, 409, 440, 440, 443, 443, 449, 449, 455, 455, 463, 463, 466, 466]}, "(0, 0, ζ)": {"ζ = 0": [0, 0, 0, 55, 59, 64, 64, 70, 74, 76, 76, 80, 87, 87, 88, 93, 94, 100, 102, 104, 108, 112, 133, 137, 142, 143, 144, 157, 159, 168, 169, 197, 200, 206, 216, 224, 226, 226, 270, 272, 279, 292, 300, 309, 310, 314, 323, 330, 334, 344, 385, 402, 402, 411, 437, 440, 442, 444, 447, 453, 453, 456, 460, 465, 465, 467], "ζ = 1/4*": [28, 31, 56, 60, 63, 65, 69, 72, 77, 77, 80, 85, 86, 88, 91, 94, 94, 100, 101, 105, 108, 115, 133, 133, 139, 147, 150, 157, 161, 170, 171, 200, 204, 206, 211, 225, 227, 230, 269, 273, 279, 291, 298, 306, 309, 312, 323, 327, 333, 342, 384, 397, 404, 409, 437, 438, 441, 444, 447, 453, 454, 455, 461, 467, 467, 470], "ζ = 1/2": [42, 46, 54, 61, 61, 66, 72, 77, 82, 85, 85, 88, 90, 91, 94, 94, 94, 99, 100, 110, 113, 119, 128, 131, 136, 148, 157, 160, 165, 174, 174, 202, 205, 207, 211, 224, 231, 231, 267, 273, 280, 288, 297, 302, 309, 311, 323, 324, 334, 336, 384, 392, 405, 408, 436, 437, 441, 443, 447, 452, 453, 454, 462, 468, 469, 473]}}, "density_of_states": {"bin_width_cm-1": 25, "percent_of_modes": [0, 2, 10, 14, 7, 7, 6, 2, 6, 4, 3, 5, 6, 4, 0, 3, 3, 8, 10]}, "mean_frequency_cm-1": 233, "mean_frequency_by_element_cm-1": {"Ag": 94, "Sn": 122, "P": 308}, "debye_temperature_of_the_mean_frequency_K": 446, "widest_gap_cm-1": 40, "branch_groups": [{"branches": 38, "range_cm-1": [0, 242], "kinetic_energy_percent": {"Ag": 46, "P": 39, "Sn": 15}}, {"branches": 12, "range_cm-1": [264, 344], "kinetic_energy_percent": {"P": 94}}, {"branches": 4, "range_cm-1": [384, 418], "kinetic_energy_percent": {"P": 100}}, {"branches": 12, "range_cm-1": [436, 473], "kinetic_energy_percent": {"P": 100}}], "zero_point_energy_meV_per_atom": 43.3, "vibrational_free_energy_meV_per_atom": {"50 K": 43, "100 K": 39, "200 K": 23, "298 K": -3, "600 K": -123, "1000 K": -340}, "vibrational_entropy_J_per_K_mol_atoms": {"50 K": 3.6, "100 K": 10.1, "200 K": 21.1, "298 K": 29.4, "600 K": 45.6, "1000 K": 58.1}, "isochoric_heat_capacity_J_per_K_mol_atoms": {"50 K": 6.5, "100 K": 12.5, "200 K": 19.2, "298 K": 21.9, "600 K": 24.1, "1000 K": 24.6}, "isochoric_specific_heat_at_298_K_J_per_g_K": 0.365, "mean_on_site_force_constant_N_per_m": {"Ag": 70, "Sn": 131, "P": 200}, "rms_displacement_along_one_axis_at_298_K_Å": {"Ag": 0.109, "Sn": 0.088, "P": 0.085}, "rms_displacement_along_one_axis_at_0_K_Å": {"Ag": 0.044, "Sn": 0.038, "P": 0.048}, "rms_displacement_by_axis_at_298_K_Å": {"Ag": {"a": 0.103, "b": 0.125, "c": 0.097}, "Sn": {"a": 0.088, "b": 0.089, "c": 0.086}, "P": {"a": 0.086, "b": 0.084, "c": 0.086}}}, "ground_state": {"method": "r²SCAN", "program": "dft", "energy_above_hull_meV_per_atom": 0, "magnetic_order": "none"}, "notes_on_the_results": {"notes": ["The optical frequencies at Γ are without the shift of the longitudinal modes, which takes none above the highest.", "The zone's boundary is listed only where a wave doubles the cell. The softest mode there has 52% of its kinetic energy on Ag, 29% on P and 19% on Sn.", "The remaining notes are on the crystal's structure and ground state.", "At its size, the gap in r²SCAN is typically 20 to 40% too narrow, by our tests, and can be under half the real one."]}, "run_times": {"this_property": ["r²SCAN single point, 164 runs: from 21 s (22 atoms, 128 k-points) to 4.0 min (44 atoms, 64 k-points) on 16 vCPUs, summing to 3.7 h.", "r²SCAN DFPT permittivity and Born charges with their ground state (22 atoms, 48 k-points, 144-point k-mesh for the density and further k-points of its own for the field's response): 5.4 min on 16 vCPUs (AMD EPYC).", "phonopy, phonon spectrum and thermal properties from given force constants (22 atoms): 5 s on 4 vCPUs (AMD EPYC).", "phonopy, phonon density of states from given force constants (22 atoms): 2 s on 4 vCPUs (AMD EPYC).", "phonopy, phonon dispersion from given force constants (22 atoms): 2 s on 4 vCPUs (AMD EPYC).", "Together these used 61 vCPU-hours."]}}